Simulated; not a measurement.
{"formula": "Y3Cu4Si2", "space_group": "C2/m", "property": "plasma frequency and Fermi velocity", "method": {"name": "r²SCAN", "program": "The DFT code and BoltzTraP2 26.3.1", "known_error": "In our tests on 28 metals, its plasma frequencies missed the measured ones by 13% in the median and were mostly too high, most of all in the magnets Fe and FeSn, at 1.7 and 2.6 times the measured."}, "notes": ["BoltzTraP2 interpolated the bands from 853 irreducible k-points. The sums over the Fermi surface are at 300 K, without spin–orbit coupling. The plasma frequency is Drude's, unscreened. All electrons are taken to have one mean free path λ, which isn't calculated. Correlations that make electrons heavier are left out."], "values": {"plasma_frequency_eV": 3.49, "rms_fermi_velocity_1e5_m_per_s": 4.71, "resistivity_times_mean_free_path_1e-16_ohm_m2": 21.6, "lowest_plasma_frequency_eV": 2.98, "highest_plasma_frequency_eV": 3.86, "resistivity_times_mean_free_path_along_best_axis_1e-16_ohm_m2": 18.8, "resistivity_times_mean_free_path_along_worst_axis_1e-16_ohm_m2": 24.3}, "structure": {"cell": {"a": 10.369, "b": 4.126, "c": 8.164, "beta": 107.98}, "sites": [["Y", "2a", 0, 0, 0], ["Y", "4i", 0.3352, 0, 0.3345], ["Cu", "4i", 0.057, 0, 0.3862], ["Cu", "4i", 0.2814, 0, 0.9403], ["Si", "4i", 0.3904, 0, 0.7218]], "relaxed_in": "r²SCAN", "starting_structure": "a calculated one from the Alexandria database"}, "ground_state": {"method": "r²SCAN", "program": "dft", "energy_above_hull_meV_per_atom": 26, "magnetic_order": "none"}, "notes_on_the_results": {"notes": ["The plasma frequency is 3.86 eV at 3° from [10−1], 3.58 along b and 2.98 at 12° from [101], with a root mean square of 3.49. On their own k-mesh, these sums have 0.39 states per eV and atom at the Fermi level.", "The resistivity times λ is 18.8 × 10⁻¹⁶ Ω m² at 9° from a, 22.3 along b and 24.3 at 9° from the normal to the ab plane, with a harmonic mean of 21.6."]}, "run_times": {"this_property": ["r²SCAN single point with band energies, 5 runs (9 atoms, 288 k-points): from 11 s (bands at 134 k-points) to 18 s (bands at 320 k-points) on 16 vCPUs (AMD EPYC), summing to 75 s.", "BoltzTraP2, band interpolation and Boltzmann transport, 3 runs (9 atoms): from 6 s (6 bands, 134 irreducible k-points) to 8 s (6 bands, 853 irreducible k-points) on 4 vCPUs (Intel Xeon), summing to 21 s.", "Together these used 21 vCPU-minutes."]}}